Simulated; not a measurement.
{"formula": "ZnTe", "space_group": "F-43m", "property": "relaxed structure and ground state", "method": {"name": "BLYP", "program": "dft", "in_general": "The crystal is relaxed with density functional theory in a plane-wave PAW code, using BLYP, a GGA functional, with spin. DFT starts from a learned potential's guess (PET-MAD or PET-OMat) where that lies near the starting structure, and from the starting structure too where the guess goes far. A few collinear magnetic orders are tried wherever a moment survives, and the relaxation keeps the starting symmetry unless such an order lowers it. All this is at 0 K, for perfectly ordered crystals, without zero-point energy, spin–orbit coupling, a Hubbard U or long-range dispersion forces.", "caveats": ["Spin–orbit coupling, which is left out, may narrow this gap. In our tests on 257 tellurides, pooled over methods from PBE and r²SCAN to hybrids and G₀W₀, it took 0.2 eV off the gap in the median, and up to 0.6."]}, "values": {"volume_Å3_per_atom": 31.48, "density_g_per_cm3": 5.09, "formation_energy_eV_per_atom": -0.559, "band_gap_eV": 0.68, "least_direct_gap_eV": 0.68, "magnetic_order": "none"}, "structure": {"cell": {"a": 6.315}, "sites": [["Zn", "4a", 0, 0, 0], ["Te", "4c", 0.25, 0.25, 0.25]], "relaxed_in": "BLYP", "starting_structure": "a measured one from the Crystallography Open Database", "before_relaxation": {"space_group": "F-43m", "cell": {"a": 6.079}, "sites": [["Zn", "4a", 0, 0, 0], ["Te", "4c", 0.25, 0.25, 0.25]]}}, "measured": ["Measured at an unlisted temperature: a = 6.089 Å (Juza et al., Zeitschrift für anorganische und allgemeine Chemie 285, 61, 1956; COD 1540181). The relaxed volume is 11.6% larger.", "The calculation began from the structure of COD 1523214 (Baudour et al., Journal of Physics and Chemistry of Solids, 1989, doi:10.1016/0022-3697(89)90493-9)."], "notes_on_the_results": {"notes": ["Relaxed ZnTe: space group F-43m, 2 atoms in the primitive cell, 31.48 Å³ per atom, 5.09 g/cm³", "Neighbours: Zn has 4 Te at 2.73 Å [ZnTe₄ tetrahedron]. Te has 4 Zn at 2.73 Å.", "Formation energy: −0.559 eV per atom, from hcp Zn (space group P6_3/mmc) and trigonal Te (space group P3_121).", "Magnetism: no moments survive from a start with parallel spins.", "Band gap (BLYP): 0.68 eV, direct, at Γ. Spin–orbit coupling, which is left out, may narrow this gap. In our tests on 257 tellurides, pooled over methods from PBE and r²SCAN to hybrids and G₀W₀, it took 0.2 eV off the gap in the median, and up to 0.6."]}, "run_times": {"this_calculation": ["BLYP single point, 3 runs (2 atoms): from 1 s (9×9×9 k-mesh) to 2 s (12×12×12 k-mesh) on 4 vCPUs (Intel Xeon), summing to 5 s.", "BLYP relaxation, 2 runs (2 atoms): 2 s (7×7×7 k-mesh, 2 steps) and 5 s (6×6×6 k-mesh, 5 steps) on 4 vCPUs (Intel Xeon).", "BLYP single point with band energies, 2 runs (2 atoms, 7×7×7 k-mesh): 3 s (bands at 72 k-points) and 3 s (bands at 2 k-points) on 4 vCPUs (Intel Xeon).", "Together these used 72 vCPU-seconds."]}}